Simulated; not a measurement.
{"step": "CHCHC* → CCHC* + H*", "face": "Ir(211)", "about": "Part of a network of reactions for the thermal atomic layer deposition of Ir on itself. The slab was cut from the crystal at rev-vdW-DF2's lattice (a = 3.859 Å), and is 8.5 Å thick, with its lowest 50% of atoms held. It has (111) terraces three atoms wide, between (100) steps. In rev-vdW-DF2's tests of this slab with Cl, CO and an adatom, a finer k-mesh than the energies' moved an energy of adsorption by up to 0.008 eV (0.4%), a wider cell (where the site was the same) by 0.009 eV (0.5%), and more held layers by 0.02 eV (1.2%), where the percentages are of those energies' mean size.", "method": "Plane-wave PAW DFT in our DFT code. rev-vdW-DF2 made the structures and vibrations, from starts that learned potentials proposed, and r²SCAN+rVV10, optB88-vdW and RPBE are single points on those structures. optB88-vdW is close kin to rev-vdW-DF2, so their agreement shows little, and RPBE has no dispersion, so it binds large fragments too weakly. A star marks what is adsorbed. Each fragment is alone in its cell on a clean face, where a film that grows is crowded and rough. Energies are electronic, with no zero-point energy unless they say so. The slab is Ir72, with its lowest 36 atoms held, in a cell of 1.09 nm² by 25 Å, with a dipole correction. Its k-mesh is 2×2 shifted for structures and 3×3 shifted for energies, which are extrapolated from a Gaussian smearing of 0.2 eV. Each energy had a search for lower electronic states. rev-vdW-DF2's also tested for a magnet, and the other methods have spin only where it found one. Wavenumbers are with the slab held still, so by the reduced mass the stretch of a bond to one of its atoms is too low, by up to about half where that atom is much the lighter. Reactants and products are each at their lowest found, and apart, from runs that aren't among those timed here. Atoms count as bonded within 1.22 times the sum of their covalent radii plus 0.1 Å, and hollows of different stacking aren't told apart.", "search": "The learned potential PET-MAD began 18 scans and 40 guesses with the bonds half made, and refined the lowest, which it also tried at 24 other places. Another learned potential climbed from 32 copies of the lowest tops. DFT tried 2 of the lowest paths, and a lower one may exist. Moves between sites and conformers are taken to be faster than the step. One calculator jumped between all these structures, which is the likely cause of any warning on its trajectory's energy.", "known_errors": ["Against 15 barriers of small molecules on Ru, Rh, Ir and NiAl, derived from measurements (three are those of functionals that match molecular beams, one of them RPBE), the mean absolute error was 0.41 eV (46% of the mean size) in rev-vdW-DF2, 0.50 (55%) in r²SCAN+rVV10, 0.35 (39%) in optB88-vdW and 0.16 (18%) in RPBE. On average rev-vdW-DF2 put the 7 from the gas 0.56 eV (77%) too low, the 5 splittings on the surface 0.29 eV (31%) too low and the 3 recombinations 0.28 eV (22%) too high. In rev-vdW-DF2, 29 differences between them of over 0.2 eV (0.87 on average) were 58% off, and 86% had the right sign. So rev-vdW-DF2 missed our pass mark (0.2 eV and 25%, with differences under 50% off and 85% right in sign). RPBE met it. Trends between faces are barely tested. No measured case had a halogen, a precursor or a large ligand, or was on Mo or a silicide.", "A random 162 steps were searched again on PET-MAD alone, about three times as hard and from another seed. In rev-vdW-DF2 its top was over 0.1 eV lower (about 14% of a typical barrier) in 24, and that much higher in 11. Only 10 of the lower ones were converged saddles that lead to the products, and those were at most 0.5 eV lower.", "As a test of the program alone, VASP made r²SCAN+rVV10 single points on the same structures for 1099 steps of smaller fragments without spin. Its barriers differed from our DFT code's by a mean 0.004 eV (0.6% of their mean size), and by at most 0.03."], "outcome": "The top is a saddle that was converged on DFT's forces, with a negative curvature along its mode. DFT relaxations from its two sides gave the structures before and after it. Those could stop at 0.05 eV/Å, so either may be a shelf and no true minimum.", "top_above_the_reactants_eV": {"rev-vdW-DF2": 1.26, "r²SCAN+rVV10": 1.23, "optB88-vdW": 1.31, "RPBE": 1.34, "range": "0.11 eV, 9% of their mean size (0.08 eV without RPBE)"}, "reaction_energy_eV": {"rev-vdW-DF2": 0.35, "r²SCAN+rVV10": 0.25, "optB88-vdW": 0.4, "RPBE": 0.43, "range": "0.18 eV, 50% of their mean size (0.15 eV without RPBE)", "signs": "agree"}, "rates": {"about": "By transition-state theory, at kT/h over the highest in free energy of the top and the two sides, with no tunnelling, diffusion or count of equivalent paths. Where two fragments meet, a constant is per site, and is to be multiplied by both coverages. The adsorbate's atoms vibrate harmonically on a rigid slab, with imaginary modes and those under 50 cm⁻¹ raised to that, which understates the entropy of what is loosely bound.", "°C": [200, 300, 400], "forward": {"rev-vdW-DF2_zero_point_change_to_the_top_eV": -0.15, "rev-vdW-DF2_prefactor_over_the_top_at_300_°C_per_s": "1.0e+13", "log10_rate_constant_per_s": {"rev-vdW-DF2": [1.1, 3.3, 4.8], "r²SCAN+rVV10": [1.5, 3.5, 5.0], "optB88-vdW": [0.6, 2.8, 4.4], "RPBE": [0.3, 2.6, 4.2], "range": [1.2, 0.9, 0.8], "range_without_RPBE": [0.9, 0.7, 0.6]}}, "backward": {"rev-vdW-DF2_zero_point_change_to_the_top_eV": -0.02, "rev-vdW-DF2_prefactor_over_the_top_at_300_°C_per_s": "8.2e+12", "log10_rate_constant_per_s": {"rev-vdW-DF2": [3.4, 5.1, 6.3], "r²SCAN+rVV10": [2.6, 4.5, 5.7], "optB88-vdW": [3.4, 5.1, 6.3], "RPBE": [3.4, 5.1, 6.3], "range": [0.8, 0.6, 0.6], "range_without_RPBE": [0.8, 0.6, 0.6]}}}, "in_rev-vdW-DF2": {"apart": {"CHCHC*": "C to 3 Ir; C to 1 Ir; C to 2 Ir", "CCHC*": "C to 2 Ir; C to 1 Ir; C to 3 Ir", "H*": "H to 2 Ir"}, "along_the_path": {"before": {"eV_against_the_top_on_the_structures_mesh": -1.29, "parting_C4–H5_Å": 1.1, "bonded": "C to 3 Ir; C to 1 Ir; C to 2 Ir"}, "top": {"eV_against_the_top_on_the_structures_mesh": 0.0, "parting_C4–H5_Å": 1.57, "bonded": "C to 3 Ir; C to 1 Ir; C to 2 Ir; H to 1 Ir"}, "after": {"eV_against_the_top_on_the_structures_mesh": -0.79, "parting_C4–H5_Å": 3.02, "bonded": "C to 3 Ir; C to 1 Ir; C to 2 Ir; H to 2 Ir"}}, "at_the_top": {"bonds_to_the_slab_Å": {"C1–Ir(s)": [1.97, 2.03, 2.09], "C2–Ir(s)": [2.47], "C4–Ir(s)": [1.91, 2.07], "H5–Ir(s)": [1.7]}, "own_bonds_Å": {"C1–C2": 1.44, "C2–H3": 1.09, "C2–C4": 1.42}, "bader_charge_e": -0.57, "bader_charges_e": {"C1": -0.35, "C2": -0.02, "H3": 0.1, "C4": -0.3, "H5": -0.0}, "work_function_eV": {"clean": 5.53, "with_it": 5.27}, "d_band_centre_of_the_bonded_atoms_when_clean_eV": -2.1, "largest_move_of_a_slab_atom_Å": 0.17, "wavenumbers_cm-1": "1013i 264 314 388 441 480 532 609 706 772 1128 1184 1264 1758 3069", "structure_Å": "C1 0.00 0.00 0.15; C2 -0.86 -0.35 1.25; H3 -1.15 0.39 2.01; C4 -1.21 -1.72 1.27; H5 -2.70 -1.72 1.76; Ir(s) -1.35 0.52 -1.35; Ir(s) 0.79 -1.26 -1.23; Ir(s) 1.16 1.40 -0.61; Ir(s) -2.88 -1.25 0.14; Ir(s) -0.62 -3.12 0.11"}}, "run_times": ["a search for a fragment's poses with the learned potential PET-MAD (77 atoms): 539 s on 16 vCPUs (Intel Xeon).", "a search for a step's saddles with the learned potential PET-MAD (77 atoms): 939 s on 16 vCPUs (Intel Xeon).", "rev-vdW-DF2 search for a saddle and its ends in our DFT code, with the learned potential PET-MAD choosing the steps (77 atoms): 3,134 s on 16 vCPUs (Intel Xeon).", "rev-vdW-DF2 relaxation of a slab in our DFT code (72 atoms): 37 s on 16 vCPUs (AMD EPYC).", "rev-vdW-DF2 single point on a slab in our DFT code, with a search for lower electronic states, 3 runs (72 to 77 atoms): 23 to 645 s each on 16 vCPUs (AMD EPYC).", "r²SCAN+rVV10 single point on a slab in our DFT code, with a search for lower electronic states, 2 runs (72 to 77 atoms): 120 to 199 s each on 16 vCPUs (AMD EPYC).", "optB88-vdW single point on a slab in our DFT code, with a search for lower electronic states, 2 runs (72 to 77 atoms): 48 to 163 s each on 16 vCPUs (AMD EPYC, Intel Xeon).", "RPBE single point on a slab in our DFT code, with a search for lower electronic states, 2 runs (72 to 77 atoms): 37 to 61 s each on 16 vCPUs (AMD EPYC).", "searches for saddles and their ends with a learned potential, and not DFT (77 atoms): 18 s on one shared H100.", "rev-vdW-DF2 force constants of an adsorbate by finite differences in our DFT code (77 atoms): 504 s on 16 vCPUs (AMD EPYC)."]}